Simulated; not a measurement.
{"material": "amorphous Al₄₇Hf₃₇Si₁₆ oxide", "family": "amorphous high-κ oxides", "design": {"base": "Al", "second": "Hf", "second_percent": 37, "third": "Si", "third_percent": 16, "fourth": null, "fourth_percent": 0, "nitrogen": 0}, "nominal_atomic_percent": {"Al": 17.0, "Hf": 13.38, "O": 63.83, "Si": 5.79}, "method": "One cell of this glass, which learned potentials quenched from the melt and DFT then relaxed. One cell's values scatter about the glass's. Springs kept the hot anions from pairing. So fast a quench leaves more disorder than a real glass has, and the composition may really crystallise or unmix. VASP then calculated the cells in r²SCAN+rVV10 at one k-point, without spin. A cell counts as relaxed if no force is over 0.15 eV/Å. A learned potential proposes how the ions follow a strain or a field, and directions in which it slides are pinned. That can leave one cell's modulus a fifth too high. The moduli are Voigt's averages, an upper bound. Neighbours are counted within 1.32 times the cation's usual distance to its three nearest anions, and their means are over the cations. The mean bond length averages each kind of bond's median. The formation energy is from the elements' crystals and molecules, whose runs had their own cutoff and k-meshes, with no correction. The electrons' responses are plain r²SCAN's. The spectrum is of independent electrons on a finer mesh, with the empty bands raised by HSE06's shift. Tauc's line is fitted where α is 30,000 to 200,000 per cm, and no gap is given where it ends well below the cells' lowest transitions. The index is at 633 nm, from ε∞ in a finite field, with that spectrum's dispersion.", "check_against_measurements": {"summary": "Against measurements on dense films and bulk glasses of oxides and oxynitrides, this method's mean error, and its root-mean-square error in a change, were: density 1% low and 5% (45 cases); Young's modulus 18% low and 21% (29 cases); index 1% high and 3% (34 cases); dielectric constant κ 3% low and 37% (76 cases); Tauc gap 13% low and 23% (31 cases, and 1 with no value). Over amorphous materials of all sorts, they were 1% high and 2% for 50 bond lengths, and 1% high and 13% for 53 coordination numbers. No formation energy or thermal conductivity was compared.", "properties": {"density": {"bar": "met", "least_change_taken_as_resolved": "12%"}, "Young's modulus": {"bar": "missed, with an error in a change of 21% (23% among films), against a bar of 11% and 64% for predicting no change", "least_change_taken_as_resolved": "26%"}, "refractive index": {"bar": "missed, with an error in a change of 4.1% among films, against a bar of 3.5% and 19% for predicting no change", "least_change_taken_as_resolved": "7%"}, "dielectric constant κ": {"bar": "missed, with an error in a change of 37% (45% among films), against a bar of 15% and 90% for predicting no change", "least_change_taken_as_resolved": "57%"}, "Tauc gap": {"bar": "missed, with an error in a change of 23%, against a bar of 9% and 39% for predicting no change", "least_change_taken_as_resolved": "26%"}, "mean bond length": {"bar": "missed, with an error in a change of 2.7% among films, against a bar of 2% and 22% for predicting no change", "least_change_taken_as_resolved": "4%"}, "mean coordination number": {"bar": "missed, with an error in a change of 13% (15% among films), against a bar of 10% and 69% for predicting no change", "least_change_taken_as_resolved": "17%"}}}, "atoms_in_the_cell": {"Al": 18, "Hf": 13, "O": 65, "Si": 6}, "density_g_per_cm3": 5.543, "youngs_modulus_gpa": 136.662, "mean_coordination": 5.054, "mean_bond_length_angstrom": 1.913, "formation_energy_ev_per_atom": -3.359, "static_dielectric_constant": 10.951, "refractive_index": 1.808, "tauc_gap_ev": 5.889, "bulk_modulus_gpa": 113.675, "shear_modulus_gpa": 52.577, "electronic_dielectric_constant": 3.204, "hse06_gap_between_levels_at_gamma_ev": 5.762, "failures": [], "structure_from_the_learned_potential": {"cubic_cell_side_angstrom": 10.653, "positions_angstrom": {"Al": [[9.93, 8.536, 6.662], [5.708, 7.708, 4.551], [5.906, 0.414, 1.497], [4.18, 8.262, 1.845], [9.958, 8.049, 3.551], [7.435, 8.095, 8.666], [5.227, 5.815, 1.803], [8.857, 2.093, 4.019], [1.885, 9.884, 2.812], [2.056, 0.01, 0.04], [9.874, 5.293, 3.578], [3.066, 3.245, 0.259], [2.097, 3.867, 3.165], [2.235, 6.887, 3.821], [7.847, 2.626, 7.225], [0.3, 0.182, 5.144], [8.882, 3.431, 1.503], [4.449, 1.24, 9.587]], "Hf": [[4.032, 4.868, 5.367], [10.374, 1.95, 9.058], [2.315, 4.22, 8.227], [9.253, 5.488, 7.588], [0.531, 4.627, 0.053], [2.447, 7.109, 10.159], [8.968, 6.999, 0.946], [9.586, 0.068, 1.726], [7.061, 4.421, 4.942], [2.1, 0.211, 7.462], [0.346, 3.5, 5.87], [7.714, 0.032, 9.835], [5.516, 10.335, 6.721]], "O": [[2.596, 6.592, 8.167], [0.532, 6.743, 0.171], [7.496, 4.563, 7.063], [4.002, 0.339, 8.173], [1.484, 2.984, 9.76], [6.161, 4.376, 9.494], [2.616, 8.278, 2.759], [4.035, 6.829, 0.772], [7.844, 2.516, 5.441], [8.78, 6.698, 3.061], [8.545, 3.9, 3.484], [9.801, 5.025, 1.571], [0.518, 7.328, 6.713], [8.518, 5.767, 9.662], [9.682, 8.656, 1.888], [9.628, 0.519, 10.439], [8.267, 8.531, 10.189], [0.461, 9.66, 3.845], [6.249, 6.879, 8.901], [2.633, 5.009, 10.157], [5.763, 6.064, 5.24], [2.883, 6.985, 5.477], [7.371, 10.459, 5.997], [2.063, 4.539, 6.217], [1.343, 2.335, 7.387], [1.171, 0.377, 9.202], [8.436, 1.343, 8.412], [2.65, 9.028, 10.488], [6.666, 9.65, 8.403], [5.945, 0.929, 10.368], [9.654, 5.159, 5.591], [5.619, 1.819, 2.501], [3.248, 1.328, 0.229], [5.049, 7.2, 2.978], [8.631, 0.242, 3.777], [3.084, 0.386, 3.199], [2.488, 8.98, 7.191], [10.358, 1.802, 4.962], [7.234, 3.254, 1.054], [6.004, 4.594, 2.945], [3.042, 5.337, 3.506], [0.39, 5.04, 8.559], [1.8, 3.659, 1.489], [8.71, 7.59, 7.533], [1.034, 10.579, 1.444], [4.527, 0.885, 5.468], [0.503, 6.757, 3.714], [6.107, 2.381, 7.744], [4.572, 3.94, 1.13], [0.008, 10.153, 6.744], [0.541, 4.087, 3.892], [5.123, 8.69, 5.881], [4.05, 2.959, 9.192], [7.612, 10.634, 1.269], [6.799, 6.17, 0.806], [4.327, 4.589, 7.443], [9.138, 8.674, 5.056], [4.903, 9.718, 1.514], [2.989, 2.816, 4.262], [9.603, 3.273, 7.47], [6.883, 8.83, 3.874], [9.709, 3.214, 10.49], [1.998, 0.643, 5.445], [5.382, 3.525, 5.226], [9.55, 1.997, 2.32]], "Si": [[2.132, 7.458, 6.854], [6.866, 5.761, 9.861], [7.885, 9.752, 4.672], [5.33, 3.653, 8.332], [3.292, 1.228, 4.528], [5.888, 3.29, 1.921]]}}, "structure_relaxed_by_dft": {"cubic_cell_side_angstrom": 10.635, "positions_angstrom": {"Al": [[9.903, 8.527, 6.658], [5.698, 7.709, 4.535], [5.905, 0.405, 1.5], [4.172, 8.239, 1.819], [9.935, 8.036, 3.551], [7.408, 8.08, 8.658], [5.212, 5.798, 1.811], [8.851, 2.095, 4.01], [1.886, 9.86, 2.804], [2.06, 0.003, 0.031], [9.851, 5.294, 3.586], [3.046, 3.233, 0.251], [2.087, 3.859, 3.154], [2.233, 6.874, 3.807], [7.835, 2.613, 7.213], [0.286, 0.179, 5.135], [8.868, 3.431, 1.506], [4.452, 1.246, 9.576]], "Hf": [[4.032, 4.873, 5.358], [10.356, 1.938, 9.045], [2.317, 4.21, 8.204], [9.232, 5.475, 7.588], [0.518, 4.621, 0.047], [2.447, 7.086, 10.134], [8.946, 6.996, 0.953], [9.587, 0.072, 1.726], [7.062, 4.422, 4.93], [2.111, 0.237, 7.437], [0.346, 3.501, 5.857], [7.704, 0.034, 9.83], [5.506, 10.323, 6.728]], "O": [[2.591, 6.581, 8.144], [0.527, 6.731, 0.163], [7.472, 4.538, 7.075], [4.001, 0.33, 8.176], [1.473, 2.977, 9.737], [6.146, 4.353, 9.489], [2.61, 8.255, 2.737], [4.029, 6.796, 0.768], [7.846, 2.519, 5.431], [8.749, 6.688, 3.074], [8.53, 3.89, 3.467], [9.777, 5.026, 1.572], [0.515, 7.325, 6.695], [8.506, 5.752, 9.644], [9.66, 8.642, 1.892], [9.62, 0.507, 10.416], [8.253, 8.513, 10.174], [0.463, 9.634, 3.836], [6.228, 6.863, 8.905], [2.616, 4.997, 10.139], [5.78, 6.068, 5.227], [2.883, 6.974, 5.46], [7.358, 10.462, 5.997], [2.065, 4.533, 6.192], [1.361, 2.337, 7.357], [1.179, 0.376, 9.179], [8.415, 1.341, 8.399], [2.655, 9.003, 10.477], [6.652, 9.639, 8.398], [5.944, 0.947, 10.364], [9.605, 5.158, 5.572], [5.619, 1.8, 2.517], [3.24, 1.33, 0.226], [5.035, 7.19, 2.973], [8.633, 0.25, 3.779], [3.109, 0.358, 3.186], [2.494, 8.981, 7.163], [10.353, 1.806, 4.951], [7.22, 3.244, 1.056], [5.984, 4.578, 2.948], [3.038, 5.326, 3.483], [0.389, 5.028, 8.53], [1.779, 3.646, 1.481], [8.684, 7.576, 7.525], [1.044, 10.568, 1.441], [4.505, 0.891, 5.482], [0.501, 6.749, 3.708], [6.091, 2.353, 7.728], [4.55, 3.917, 1.132], [10.633, 10.145, 6.74], [0.536, 4.09, 3.887], [5.112, 8.682, 5.872], [4.037, 2.955, 9.166], [7.612, 10.612, 1.277], [6.789, 6.15, 0.82], [4.326, 4.593, 7.427], [9.115, 8.667, 5.053], [4.912, 9.685, 1.477], [2.981, 2.803, 4.236], [9.592, 3.265, 7.46], [6.864, 8.839, 3.86], [9.683, 3.206, 10.472], [1.985, 0.634, 5.415], [5.378, 3.522, 5.233], [9.553, 2.0, 2.312]], "Si": [[2.133, 7.457, 6.838], [6.851, 5.737, 9.855], [7.868, 9.75, 4.671], [5.327, 3.644, 8.307], [3.284, 1.217, 4.512], [5.87, 3.272, 1.923]]}}, "run_times": ["melt and quench on the learned potential PET-MAD-S 1.6 (with VASP's single points, to correct its pressure), 6 runs (97 to 102 atoms): 4,329 to 8,425 s each on 4 vCPUs (AMD EPYC, Intel Xeon).", "r²SCAN+rVV10 relaxation in VASP, 6 runs (97 to 102 atoms): 252 to 567 s each on 16 vCPUs (AMD EPYC, Intel Xeon).", "r²SCAN response to a field in VASP, 4 runs (97 to 102 atoms): 633 to 1,356 s each on 16 vCPUs (AMD EPYC, Intel Xeon).", "r²SCAN+rVV10 force constants in VASP, 4 runs (97 to 102 atoms): 456 to 920 s each on 16 vCPUs (AMD EPYC, Intel Xeon).", "r²SCAN+rVV10 elastic constants in VASP, 6 runs (97 to 102 atoms): 637 to 1,121 s each on 16 vCPUs (AMD EPYC, Intel Xeon).", "HSE06 levels in VASP, 4 runs (97 to 102 atoms): 117 to 218 s each on 16 vCPUs (AMD EPYC, Intel Xeon).", "r²SCAN optical spectrum in VASP, 4 runs (97 to 102 atoms): 347 to 985 s each on 16 vCPUs (AMD EPYC, Intel Xeon)."]}